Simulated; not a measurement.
{"property": "core-level binding energies and their shifts (XPS)", "surface": "β-Si₃N₄(0001) with 6.0 NH₂ and 6.0 NH per nm²", "species": "HfCp2Cl2 (dichlorobis(cyclopentadienyl)hafnium), adsorbed whole. No atom of it is within bonding distance of the surface. It accepts 1 hydrogen bond.", "structure_from": "r²SCAN+rVV10 in our DFT code relaxed it, after a search with a learned potential. It's the lowest structure found in which the adsorbate stays whole, and its reactions, which may lead lower, weren't searched for. In that functional it lies at -0.77 eV from the clean slab and the free adsorbate.", "series": ["Core levels after adsorption of compounds of Hf on β-Si₃N₄(0001) with 6.0 NH₂ and 6.0 NH per nm², changing the ligands", "Core levels after adsorption of HfCp2Cl2 on the metals, nitrides and oxides that meet in selective deposition, changing the surface"], "slab": "The slab was cut from the bulk crystal, with five atomic planes. Its lowest layers are held at the bulk's places, and their cut bonds are capped with H. Its top was annealed with the learned potential PET-MAD-S 1.6, and r²SCAN+rVV10 then chose among several forms. Here its cell has 45 Si, 69 N, 55 H, Hf, 10 C and 2 Cl in all, on 1.50 nm², which makes 0.67 of the added species per nm². The crystal's own narrow channels run straight through the slab, to its held back.", "definition": "A binding energy is the energy that takes one electron out of that atom's core shell, with the other electrons relaxed and the nuclei held, as in the main line of an X-ray photoelectron spectrum (XPS). It counts from the clean face's vacuum level, with the substrate's own lines held where they are on the clean face, as spectra are aligned in practice. A measured spectrum counts from the sample's Fermi level, and so lies several eV lower, so it's the distances between the lines here, the substrate's included, that compare with one. A shift is this line less the other, so that a positive one is a higher binding energy. Its initial-state part is the change in the depth of the shell's Kohn–Sham level without a hole, and its final-state part is the rest, which is negative where the hole is better screened. Satellites, multiplets and vibrations are left out.", "method": "Plane-wave PAW DFT in VASP 6.6.1, in r²SCAN, HSE06 and PBEsol, all on that one structure, with a cutoff of 450 eV, real-space projectors, Gaussian smearing of 0.05 eV, the Γ point, and the Coulomb kernel cut off across the vacuum. The PAW files are Si_GW, N_GW, H, Hf_sv_GW, C and Cl_GW. Each energy is the difference of two self-consistent total energies, with and without the hole (ΔSCF). The hole is spherical and has no spin, and the rest of the core is frozen. The runs have no spin. The electron leaves the slab. Our own classical correction turns the thin slab, with a hole in every cell, into a thick solid with one hole. It treats the hole as a charge in a layered dielectric (after Komsa and Pasquarello, Phys. Rev. Lett. 110, 095505, 2013), whose permittivity is the slab's own answer to a field in r²SCAN. With a hole the bands' fillings are held, with few or no empty bands, so VASP's warnings of too few bands and of their order are expected. The energy is minimised until a step gains under 3 meV, or for at most 16 steps (twice, if those still gain over 30), in PBEsol from the ground state's orbitals, and then in each other functional from the last one's. That aims at the state which grows out of the ground state, though where the hole pulls an empty level down, electrons can drift into it. Charges are Bader's, from critic2, and count the hole's own. They're only a rough guide to a shift, since a hole makes its atom's basin swell, and the border between two atoms of one element moves easily. So a species' gain of Bader electrons overstates what the hole draws from the slab, most of all where its atom is bonded to the surface. A bond here is a distance within about 0.4 Å of the sum of two covalent radii.", "scale": "The calculation gives only differences, so each functional is made to match one measured line of each element, which no shift depends on: Hf 4f7/2 at 14.2 eV from the Fermi level in hafnium (as given by the X-Ray Data Booklet), with HSE06 made to match r²SCAN on HfCl4 gas instead; Cl 2p3/2 at 207.39 eV in HCl gas (as given by Beach, 1985); C 1s at 290.84 eV in CH4 gas (as given by Wang and Chong, 2025); N 1s at 405.52 eV in NH3 gas (as given by Jana and Herbert, 2023); Si 2p3/2 at 107.1 eV in SiH4 gas (our estimate from the 107.3 eV that Ozaki et al., 2016 give for Si 2p, which we take for the doublet's centre). ", "known_errors": "Our lab check was on OH, water and small molecules on oxides, half of them on TiO₂. r²SCAN missed 14 measured shifts between two lines of one element in one sample by 0.30 eV on average, or 11% of their mean size (HSE06 by 0.31 eV and PBEsol by 0.29 eV), and by 1.1 at most, and had the right sign in 14 of the 14 of 0.2 eV or more. It missed 4 distances between lines of unlike elements by 0.34 eV on average, or 0.16% (HSE06 by 0.26 eV and PBEsol by 0.53 eV), and by 0.5 at most. That met our own marks. It had no case like this one, with such a species on this sort of substrate, so these values' errors may be larger. A transition metal's own line in a compound is less sure: r²SCAN missed 6 measured shifts of Ti, Cr, Fe and Co between gases by 0.45 eV on average, or 18% (HSE06 by 0.30 eV). The scale of Hf is set in a metallic crystal, and carries over to other materials less well. On such scales r²SCAN's binding energies of gases were off from measurements by -0.1 to +0.1 eV for Sn, -1.2 to -0.3 eV for Ti, -1.1 to -0.3 eV for Cr, +0.3 to +0.4 eV for Fe and +0.2 to +0.9 eV for Co (at most 0.3%), and no other element was tested. A distance between such a line and another element's has that error too, and shifts between like compounds should be surer. On the molecules by which we chose the PAW files, r²SCAN's shifts differed on average from those of all-electron PySCF, whose whole core relaxes, by 0.04 eV for Hf (2%; 3 molecules; 0.25 eV in the final-state part alone), 0.09 eV for Cl (3%; 7 molecules; 0.03 eV in the final-state part alone), 0.05 eV for C (1%; 10 molecules; 0.03 eV in the final-state part alone), 0.04 eV for N (1%; 8 molecules; 0.02 eV in the final-state part alone) and 0.18 eV for Si (7%; 6 molecules; 0.11 eV in the final-state part alone). In tests on a few insulators and semiconductors, a line moved by 0.03 eV on average and 0.16 at most with the holes twice as far apart, at the same coverage (21 holes, in PBEsol); by 0.03 eV on average and 0.10 at most with a thicker slab (9 holes, in PBEsol); by 0.01 eV on average and 0.08 at most with a finer k-mesh (15 holes, in PBEsol); by 0.03 eV on average and 0.13 at most with a cutoff of 600 eV and exact projectors (9 holes, in r²SCAN). Between our thin slabs of one compound, the distance of the substrate's own lines from each other varies by up to about 0.4 eV (0.7 in SrTiO₃). No shift of a surface species from a free molecule was checked against measurements, and such a one also has the error of the face's vacuum level. The lines are for this coverage, and include the field of the species in the other cells. In three PBEsol tests outside metals, a quarter of the coverage moved a line by 0.14 to 0.37 eV, or 14 to 27% of the species' change to the vacuum level. A line also depends on its structure: bonds 0.02 Å shorter moved one molecule's Hf 4f by 0.22 eV.", "substrate": {"about": "Its own lines are of a hole on one atom near the clean slab's middle, which is only 4 Å under its outermost atoms, moved by their initial-state shifts to the mean of that element's atoms there.", "binding_energy_eV": {"Si 2p3/2": {"r²SCAN": 104.67, "HSE06": 104.68, "PBEsol": 104.55}, "N 1s": {"r²SCAN": 400.42, "HSE06": 400.44, "PBEsol": 400.55}}, "standard_deviation_of_those_atoms'_levels_in_r²SCAN_eV": {"Si": 0.05, "N": 0.1}, "electronic_permittivity_in_the_slab's_middle_in_r²SCAN": 4.1, "change_of_the_vacuum_level_from_the_clean_face's_in_r²SCAN_eV": 0.58}, "lines": [{"line": "Hf 4f7/2", "atom": "Hf1", "which_is": "Hf in HfCp2Cl2 (which has no bond to the surface), bonded to 2 Cl and 10 C", "atoms_like_it_with_itself": 1, "bond_lengths_ang": {"Cl": [2.39, 2.43], "C": "2.48 to 2.52"}, "height_over_the_clean_face's_outermost_heavy_atom_ang": 3.9, "binding_energy_eV": {"r²SCAN": 21.07, "HSE06": 20.93, "PBEsol": 20.78}, "shifts": [{"from": "free HfCp2Cl2's Hf bonded to 2 Cl and 10 C", "eV": {"r²SCAN": -1.14, "HSE06": -1.15, "PBEsol": -1.16}, "initial-state_part_in_r²SCAN_eV": -0.4, "final-state_part_in_r²SCAN_eV": -0.74}], "in_r²SCAN": {"bader_charge_without_and_with_the_hole_e": [2.19, 2.08], "species'_gain_of_bader_electrons_with_the_hole": 0.06, "correction_for_the_hole's_images_already_included_eV": 2.68}}, {"line": "Cl 2p3/2", "atom": "Cl2", "which_is": "Cl in HfCp2Cl2 (which has no bond to the surface), bonded to Hf", "atoms_like_it_with_itself": 2, "bond_lengths_ang": {"Hf": [2.39]}, "height_over_the_clean_face's_outermost_heavy_atom_ang": 6.2, "binding_energy_eV": {"r²SCAN": 203.11, "HSE06": 203.08, "PBEsol": 203.18}, "shifts": [{"from": "free HfCp2Cl2's Cl bonded to Hf", "eV": {"r²SCAN": -1.08, "HSE06": -1.09, "PBEsol": -1.1}, "initial-state_part_in_r²SCAN_eV": -0.41, "final-state_part_in_r²SCAN_eV": -0.67}], "in_r²SCAN": {"bader_charge_without_and_with_the_hole_e": [-0.66, 0.06], "species'_gain_of_bader_electrons_with_the_hole": 0.05, "range_of_the_like_atoms'_initial-state_shifts_from_this_one_eV": [0.0, 0.17], "correction_for_the_hole's_images_already_included_eV": 2.81}}, {"line": "C 1s", "atom": "C3", "which_is": "C in HfCp2Cl2 (which has no bond to the surface), bonded to H, 2 C and Hf", "atoms_like_it_with_itself": 10, "bond_lengths_ang": {"H": [1.08], "C": [1.41, 1.42], "Hf": [2.49]}, "height_over_the_clean_face's_outermost_heavy_atom_ang": 2.7, "binding_energy_eV": {"r²SCAN": 289.14, "HSE06": 289.21, "PBEsol": 289.18}, "shifts": [{"from": "free HfCp2Cl2's C bonded to H, 2 C and Hf", "eV": {"r²SCAN": -1.4, "HSE06": -1.41, "PBEsol": -1.43}, "initial-state_part_in_r²SCAN_eV": -0.55, "final-state_part_in_r²SCAN_eV": -0.85}], "in_r²SCAN": {"bader_charge_without_and_with_the_hole_e": [-0.22, -1.28], "species'_gain_of_bader_electrons_with_the_hole": 0.06, "range_of_the_like_atoms'_initial-state_shifts_from_this_one_eV": [-0.07, 0.13], "correction_for_the_hole's_images_already_included_eV": 2.62}}], "agreement_of_the_functionals": {"shifts_whose_sign_they_agree_on": 3, "shifts_whose_sign_they_disagree_on": 0, "their_mean_span": "0.02 eV, or 2% of the shifts' mean size"}, "structure": {"about": "In Å, with z along the outward normal. The atoms with lines are numbered, and the rest of the species and the slab's nearest atoms follow.", "cell_ang": [[13.158, 0.0, 0.0], [-6.579, 11.395, 0.0], [0.0, 0.0, 25.0]], "atoms": ["Hf1 0.00 0.00 0.00", "Cl2 0.41 -0.59 2.28", "C3 -2.10 0.36 -1.29", "C -1.80 -1.01 -1.44", "C -1.91 -1.63 -0.16", "C -2.31 -0.64 0.76", "C -2.41 0.59 0.08", "H -1.50 -1.49 -2.36", "H -1.69 -2.66 0.06", "H -2.45 -0.79 1.82", "H -2.69 1.54 0.52", "H -2.10 1.10 -2.08", "C 1.76 1.31 -1.23", "C 0.53 1.98 -1.41", "C 0.12 2.48 -0.14", "C 1.10 2.11 0.81", "C 2.10 1.37 0.14", "H 2.33 0.81 -2.00", "H 0.00 2.12 -2.34", "H -0.77 3.05 0.05", "H 1.06 2.30 1.87", "H 2.96 0.91 0.61", "Cl 1.30 -1.80 -0.99", "H -0.36 0.33 -3.82", "H -1.13 3.58 -3.90", "H 0.74 -0.74 -3.12", "H 1.99 2.52 -3.85", "H -4.29 0.23 -3.09", "N -1.99 3.05 -3.85", "N 0.30 -0.42 -3.97", "H 4.05 -0.92 -3.08", "H -2.67 3.54 -3.29", "H -0.32 -2.39 -4.75", "H -2.25 0.13 -4.75", "H 3.10 0.97 -4.75", "H 2.19 -3.52 -3.10", "H 2.18 3.98 -3.08", "H -1.09 -4.16 -3.79", "N 2.28 3.49 -3.95", "N 4.49 -0.57 -3.92", "N -4.31 -0.31 -3.94", "N -2.07 -4.35 -3.93", "H -3.49 -2.79 -4.74", "N -1.85 0.76 -5.44", "H -2.51 -4.68 -3.08", "N 2.34 1.03 -5.43", "H -4.62 -1.25 -3.78"]}, "run_times": ["the ground state of a slab in VASP, in PBEsol and then r²SCAN and then HSE06, with its answer to a field (182 atoms): 2,929 s on 16 vCPUs (AMD EPYC).", "a core hole of a slab in VASP, in PBEsol and then r²SCAN and then HSE06, 3 runs (182 atoms): 1,308 to 1,530 s each on 16 vCPUs (AMD EPYC, Intel Xeon)."]}